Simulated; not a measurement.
{"formula": "Zn3P2S8", "space_group": "P-4n2", "property": "point defect", "of": {"defect": "N on S's site", "site": ["S", "8i", 0.0235, 0.7485, 0.8622]}, "method": {"name": "HSE06 supercell at one k-point, with the atoms held where r²SCAN left them after a search in PBEsol, and corrected for its size", "program": "VASP 6.6.1, with our DFT code for the band gap and the permittivities, and pydefect 0.10.1 for the correction", "known_error": "Only two deep acceptors' levels were checked, which were 0.06 and 0.13 eV deeper than measured; it binds localised holes less deeply than our study in r²SCAN, by up to 2 eV in the widest gaps."}, "notes": ["Only the nearest neighbours are listed, so longer bonds may be left out.", "The remaining notes are on the crystal's structure and ground state.", "The gap in r²SCAN is typically 20 to 30% too narrow, by our tests."], "caution": "Some of these results are doubtful; see the notes after them.", "values": {"host_band_gap_eV": 3.46, "stable_charges": [0, -1], "further_charges_may_be_stable": true, "transition_levels": [{"charges": "0/-1", "above_valence_band_eV": null, "below_conduction_band_eV": null}]}, "structure": {"cell": {"a": 7.833, "c": 9.096}, "sites": [["Zn", "2a", 0, 0, 0], ["Zn", "4h", 0, 0.5, 0.0154], ["P", "4f", 0.2423, 0.2577, 0.25], ["S", "8i", 0.0235, 0.7485, 0.8622], ["S", "8i", 0.0312, 0.237, 0.3749]], "relaxed_in": "r²SCAN", "starting_structure": "a measured one from the Crystallography Open Database"}, "ground_state": {"method": "r²SCAN", "program": "our DFT code", "energy_above_hull_meV_per_atom": 0, "magnetic_order": "none"}, "notes_on_the_results": {"notes": ["Charges from +3 to −1 were calculated, in a supercell of 52 atoms whose images lie 11.1 Å apart. There, at one mean-value k-point, away from Γ, VASP relaxed 17 defect structures with PBEsol, and then, with r²SCAN, the best at each charge that the defect held. A relaxation stops, often at its first step in the second functional, once it is predicted to gain under 4 meV more in the first or 8 meV in the second, and that gain is counted. One that runs out of steps may have up to 50 meV left. The size correction (after Kumagai and Oba) uses a static permittivity of 8.0 to 9.2 by axis. Of two sites it is on the one that is lowest at a charge of −1, by 0.50 eV in PBEsol. Its other charges were started only there, and on another site its levels may differ.", "VASP then ran HSE06 on three of the defect's structures and on the perfect cell, with the atoms held. Those are the states that were stable in r²SCAN or might become so, and the hybrid hasn't tested any other charge. The valence-band top is the perfect cell's highest level, moved by r²SCAN's step from its k-point to the true top, and the gap of 3.5 eV is HSE06's by our DFT code.", "As the Fermi level rises through the gap, the defect's charge goes from 0 to −1. (0/−1) isn't settled: at a charge of 0, the study in r²SCAN, with self-interaction taken out, traps its hole, and the hybrid binds it less than that study does, and by under 0.6 eV if at all, on a structure from that study. It isn't known whether the defect can turn positive.", "Counting from the valence-band top, the study from r²SCAN's energies, in the same gap, has (0/−1) at 0.91 eV. That study's energy at a charge of 0 isn't plain r²SCAN's, whose self-interaction tends to spread a carrier. The trapped hole's energy is taken from its orbital, as calculated in the same structure without that carrier.", "At a charge of −1, it has 1 P at 1.60 Å and 2 Zn at 1.96 Å, where S had 1 P at 2.10 Å and 2 Zn at 2.34 to 2.40 Å, and lies 0.5 Å off the site.", "With self-interaction taken out, the study in r²SCAN traps a hole 0.91 eV from the valence-band top, at a charge of 0. Methods can differ by half an eV or more on such a carrier, even on one structure.", "These further numbers aren't settled. A state at a charge of 0 isn't counted, since a carrier is bound less than in r²SCAN with its self-interaction taken out. If it is counted, then by HSE06's own states, at 0 and −1, (0/−1) lies 0.56 eV above the valence-band top.", "No starting structure put a second hole into the first one's distortion, so a state with two may lie lower than any here, which would deepen its level or add one.", "HSE06 often makes so wide a gap too narrow, by a few tenths of an eV or, in the widest, by over 2 eV, so levels may lie further from one edge or both than is given, and one just inside the true gap may be missed."]}, "run_times": {"this_property": ["Our DFT code, r²SCAN single point (26 atoms, 3×3×3 k-mesh): 17 s on 4 vCPUs (AMD EPYC).", "Our DFT code, HSE06 single point with band energies (26 atoms, 3×3×3 k-mesh, bands at 1 k-point): 2.6 min on 16 vCPUs (AMD EPYC).", "Our DFT code, r²SCAN single point with band energies (26 atoms, 32 k-points, bands at 4 k-points): 17 s on 4 vCPUs (AMD EPYC).", "Our DFT code, r²SCAN DFPT Γ-point phonons, permittivity and Born charges with their ground state (26 atoms, 36 k-points, further k-points of its own for the field's response): 1.7 min on 16 vCPUs (AMD EPYC).", "pydefect, finite-size charge corrections, 28 runs: 2 to 3 s each on 4 vCPUs, summing to 62 s.", "Its runs, timed or not, include those on the perfect crystal, and the semilocal search for the defect's structures."]}}